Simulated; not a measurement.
{"formula": "Ba4AuI2Cl", "space_group": "P2/m", "property": "band gap", "method": {"name": "HSE06, without phonons or spin–orbit coupling", "program": "dft", "known_error": "In our tests HSE06 closed several narrow gaps, of up to 0.3 eV, and an optical one of 0.75 eV. A zero can also be false where the real crystal has a lower symmetry."}, "notes": ["The calculation keeps the crystal's symmetry, so it could miss a gap that needs orbitals or charges to order, or atoms to pair."], "structure": {"cell": {"a": 8.163, "b": 4.562, "c": 8.831, "beta": 108.4}, "sites": [["Ba", "2m", 0.2653, 0, 0.7783], ["Ba", "2n", 0.2265, 0.5, 0.2109], ["Au", "1a", 0, 0, 0], ["I", "1f", 0, 0.5, 0.5], ["I", "1g", 0.5, 0, 0.5], ["Cl", "1e", 0.5, 0.5, 0]], "relaxed_in": "r²SCAN+rVV10", "starting_structure": "a calculated one from the Alexandria database"}, "values": {"band_gap_eV": 0.0, "band_gap_with_spin_orbit_eV": null}, "ground_state": {"method": "r²SCAN+rVV10", "program": "dft", "energy_above_hull_meV_per_atom": 50, "band_gap_eV": 0.0, "band_gap_with_spin_orbit_eV": 0.0, "magnetic_order": "none"}, "notes_on_the_results": {"notes": ["HSE06 with spin–orbit coupling wasn't run, since so plain a metal would have no gap with it either."]}, "run_times": {"this_property": ["HSE06 single point with band energies (8 atoms, 50 k-points, bands at 16 k-points): 37 s on 16 vCPUs (Intel Xeon)."]}}